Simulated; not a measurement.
{"formula": "CrPd6Sb", "space_group": "P4/mmm", "property": "magnetic moments under pressure", "method": {"name": "r²SCAN, from cells of slightly less and more volume with the shape and atoms relaxed, at 0 K", "program": "dft", "known_error": "In our tests of r²SCAN on three strongly magnetic metals, the net moment's fall with pressure was within 12% of the measured one in two of them, but three times too small in YFe₂, and in 29 crystals whose d ln m/d ln V was 1 or more, another meta-GGA found no magnetic order in half, and typically differed by a factor of two in the rest."}, "notes": ["The values leave out spin–orbit coupling.", "The remaining notes are on the crystal's structure and ground state.", "r²SCAN puts the magnetic metals Cr, Fe and Co too low in energy beside many of their compounds, so one that has been made can seem unstable, most of all where that element is among its competing phases.", "r²SCAN can give a metal moments that are too large, or that the real one lacks, and can choose the wrong order."], "values": {"log_moment_slope_with_log_volume": 0.54, "hydrostatic_bulk_modulus_GPa": 165}, "structure": {"cell": {"a": 3.981, "c": 7.816}, "sites": [["Cr", "1a", 0, 0, 0], ["Pd", "1c", 0.5, 0.5, 0], ["Pd", "1d", 0.5, 0.5, 0.5], ["Pd", "4i", 0, 0.5, 0.2458], ["Sb", "1b", 0, 0, 0.5]], "relaxed_in": "r²SCAN", "starting_structure": "a calculated one from the Alexandria database"}, "ground_state": {"method": "r²SCAN", "program": "dft", "energy_above_hull_meV_per_atom": 27, "magnetic_order": "antiferromagnetic"}, "notes_on_the_results": {"notes": ["With 2% less and more volume (steps of 0.02 in ln V), and the shape and atoms relaxed, in the same magnetic order, the pressure changes by +3.48 and −3.13 GPa, which is a bulk modulus of 165 GPa. Each 1% of volume changes a by 0.34% and c by 0.32%.", "The integral of the spin density's size, which is 0.51 μB per atom, changes by −1.09% when squeezed and by +1.07% when stretched, so d ln m/d ln V is 0.54."]}, "run_times": {"this_property": ["r²SCAN relaxation in a fixed cell, 5 runs (16 atoms, 392 k-points, spin-polarised): from 17 s (1 step) to 82 s (3 steps) on 16 vCPUs, summing to 3.9 min."]}}